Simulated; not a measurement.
{"material": "bilayer MgAl₂Se₄", "family": "van der Waals bilayers", "design": {"layer": "MgAl2Se4"}, "joint": "bilayer MgAl₂Se₄", "method": "Two layers in vacuum, at 0 K, with their atoms and lattice relaxed in r²SCAN+rVV10 (PAW, 500 eV, and 700 eV for the lattice). They are also pressed up to 1.2 Å closer and relaxed again, and the lower minimum is kept. Stiffnesses are those between the layers' centres of mass, with each plane of atoms free to move as a whole, and that for shear is the mean of two directions. The parted layers keep the joint's lattice. Where a crystal has two unlike gaps that alternate, only one is calculated. Band gaps are found on a k-mesh, where any spin–orbit shift is r²SCAN's, and any shift to HSE06 is interpolated from a mesh that may be coarser. Energies and forces have no spin–orbit coupling or dipole correction. No other stacking, magnetic order or charge-density wave is sought.", "check_against_measurements": {"summary": "Against the shear modes of few-layer graphene, hBN and 18 stacks of chalcogenides, measured by Raman scattering or pump and probe, the mean shear stiffness was 38% off in a change between two of them, and it met the check's bar only without Bi₂Te₃ (Zhao et al., 2014), which had been set aside beforehand. It was too low in every case, and by 26 to 62% in the tellurides, among them MnBi₂Te₄ (Bartram et al., 2022), the only magnet or ternary, and one crystal's softer direction was threefold off (Froehlicher et al., 2017). Against breathing modes the normal stiffness was too low in 17 of 20 crystals, and most of its error is from Bi₂Te₃ and MnBi₂Te₄, whose measurements others contradict. The gap was 0.15 Å wider on average than 26 bulk crystals' (Crystallography Open Database), or 0.08 Å without the four whose outermost atoms are pnictogens. The work of separation missed its bar, and at 0.19 J/m² off in a change did no better than predicting none.", "properties": {"shear stiffness": {"bar": "met", "least_change_taken_as_resolved": "40%"}, "normal stiffness": {"bar": "missed, with an error in a change of 76% on all 20 crystals, against a bar of 28%, and 104% for predicting no change", "least_change_taken_as_resolved": "80%"}, "gap between the layers": {"bar": "missed, with an error in a change of 0.33 Å, against a bar of 0.15, and 0.64 for predicting no change", "least_change_taken_as_resolved": "0.35 Å"}}, "failed": {"work of separation": "an error in a change of 0.19 J/m², against a bar of 0.10 and 0.19 for predicting no change"}}, "start": "The layers began as they lie in a library's structure of the crystal, which a learned potential had relaxed. Their gap began at 4.08 Å. Once relaxed, they were pressed 1.2 Å closer and relaxed again, which led to the same energy, within 0.002 J/m².", "spins": "The calculation has no spin polarisation.", "k_mesh": [16, 16], "values": {"normal_stiffness_GPa_per_nm": 38.8, "breathing_mode_per_cm": 20.8, "breathing_mode_share_of_rigid_motion": 0.99, "shear_stiffness_GPa_per_nm": 10.0, "shear_modes_per_cm": [10.5, 10.5], "gap_between_outermost_nuclei_angstrom": 3.353, "nearest_atoms": "Se–Se", "nearest_distance_angstrom": 4.03, "work_of_separation_J_per_m2": 0.235, "rigid_pull_angstrom_and_J_per_m2": [[-0.3555, 0.0398], [-0.1755, 0.0081], [0.0045, 0.0], [0.1845, 0.0062], [0.3645, 0.0202], [0.5445, 0.0379], [0.7245, 0.0568], [0.9045, 0.0752], [1.0845, 0.0923]], "one_layer_as_it_lies_in_the_joint": {"method": "HSE06 plus r²SCAN's spin–orbit shift", "band_gap_eV": 2.14}, "bilayer": {"method": "HSE06 plus r²SCAN's spin–orbit shift", "band_gap_eV": 2.06}}, "structure_before_relaxing": {"lattice_angstrom": [[3.9222, 0.0, 0.0], [-1.9611, 3.3968, 0.0], [0.0, 0.0, 37.8]], "symbols": ["Mg", "Se", "Se", "Al", "Al", "Se", "Se", "Mg", "Se", "Se", "Al", "Al", "Se", "Se"], "positions_angstrom": [[0.0, 0.0, 12.038], [1.961, 1.132, 13.476], [0.0, 2.265, 10.6], [1.961, 1.132, 15.786], [0.0, 2.265, 8.29], [0.0, 0.0, 16.86], [0.0, 0.0, 7.216], [1.961, 1.132, 25.762], [0.0, 2.265, 27.2], [0.0, 0.0, 24.324], [0.0, 2.265, 29.51], [0.0, 0.0, 22.014], [1.961, 1.132, 30.584], [1.961, 1.132, 20.94]], "layer": [0, 0, 0, 0, 0, 0, 0, 1, 1, 1, 1, 1, 1, 1]}, "structure": {"lattice_angstrom": [[3.8732, 0.0, 0.0], [-1.9366, 3.3543, 0.0], [0.0, 0.0, 37.8]], "symbols": ["Mg", "Se", "Se", "Al", "Al", "Se", "Se", "Mg", "Se", "Se", "Al", "Al", "Se", "Se"], "positions_angstrom": [[0.0, 0.0, 12.446], [1.937, 1.118, 13.882], [0.0, 2.236, 11.01], [1.937, 1.118, 16.167], [0.0, 2.236, 8.724], [0.0, 0.0, 17.221], [0.0, 0.0, 7.669], [1.937, 1.118, 25.35], [0.0, 2.236, 26.786], [0.0, 0.0, 23.914], [0.0, 2.236, 29.071], [0.0, 0.0, 21.628], [1.937, 1.118, 30.127], [1.937, 1.118, 20.574]], "layer": [0, 0, 0, 0, 0, 0, 0, 1, 1, 1, 1, 1, 1, 1]}, "run_times": ["r²SCAN+rVV10 relaxation of the lattice in the DFT code, 2 runs (14 atoms): 98 to 174 s each on 16 vCPUs (AMD EPYC).", "r²SCAN+rVV10 relaxation, 3 runs (7 to 14 atoms): 11 to 15 s each on 16 vCPUs (AMD EPYC).", "r²SCAN+rVV10 single points, 9 runs (14 atoms): 134 to 1,078 s each on 16 vCPUs (AMD EPYC).", "r²SCAN+rVV10 band edges, 4 runs (7 to 14 atoms): 4 to 10 s each on 16 vCPUs (AMD EPYC).", "r²SCAN spin–orbit band edges (7 atoms): 26 s on 16 vCPUs (AMD EPYC).", "HSE06 band edges, 2 runs (7 to 14 atoms): 25 to 51 s each on 16 vCPUs (Intel Xeon).", "r²SCAN spin–orbit band edges (14 atoms): 33 s on 60 vCPUs (AMD EPYC)."]}